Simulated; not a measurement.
{"material": "amorphous Si₆₃Ca₃₇ oxide", "nominal_atomic_percent": {"Ca": 14.07, "O": 61.98, "Si": 23.95}, "how_its_cells_were_made": "The learned potential PET-MAD-S 1.6 cooled 6 melts of about 100 atoms (starting temperature 3200 to 4200 K) at 71 to 92 K/ps, with its pressure corrected to DFT's, to 45% of their starting temperature, and then to 300 K in a few ps. VASP, in r²SCAN+rVV10 without spin, then relaxed each glass's atoms and volume at 0 K. Springs kept the hot anions from pairing. So fast a quench leaves more disorder than a real glass has, and the composition may really crystallise or unmix.", "cell": "Number 1 of 6. One cell's values scatter about the glass's.", "atoms_in_the_cell": {"Ca": 14, "O": 62, "Si": 24}, "structure": {"method": "A learned potential's quench, last relaxed in r²SCAN+rVV10 by our DFT code.", "cubic_cell_side_angstrom": 11.122, "positions_angstrom": {"Ca": [[8.21, 3.45, 3.73], [4.82, 1.02, 8.03], [0.91, 1.88, 3.19], [3.86, 4.66, 6.42], [1.89, 7.64, 1.63], [10.63, 3.07, 6.22], [8.43, 8.1, 3.66], [5.1, 6.26, 2.7], [7.3, 10.09, 6.18], [10.78, 3.9, 11.09], [7.06, 5.43, 6.06], [3.01, 5.91, 9.75], [8.04, 7.9, 8.42], [0.11, 9.52, 4.95]], "O": [[7.73, 9.58, 10.62], [9.95, 7.75, 5.29], [10.26, 0.26, 2.38], [8.92, 6.16, 7.22], [5.08, 6.02, 10.49], [5.25, 1.17, 3.91], [0.35, 6.73, 7.24], [0.8, 5.61, 2.9], [5.24, 9.26, 10.88], [2.69, 1.62, 9.2], [6.09, 3.59, 4.65], [6.64, 7.7, 6.77], [4.03, 8.36, 2.07], [3.53, 9.14, 8.5], [1.26, 5.55, 0.32], [3.22, 5.31, 2.09], [6.49, 8.76, 4.47], [7.12, 2.43, 8.41], [1.5, 2.08, 6.98], [7.34, 4.69, 9.85], [9.12, 1.2, 7.15], [4.51, 9.06, 6.02], [3.65, 1.77, 0.5], [1.25, 3.3, 1.56], [8.37, 3.46, 6.2], [1.24, 3.59, 4.64], [5.07, 6.48, 5.04], [0.33, 3.12, 9.05], [1.92, 6.12, 5.23], [6.02, 2.07, 1.48], [5.3, 3.06, 10.06], [1.41, 0.4, 4.79], [3.07, 6.6, 7.53], [2.4, 7.98, 10.63], [4.31, 2.3, 6.21], [6.58, 8.17, 1.64], [1.18, 9.95, 9.29], [1.93, 8.6, 6.29], [10.17, 0.29, 9.33], [10.56, 5.23, 5.29], [2.73, 4.07, 8.29], [0.18, 8.96, 2.7], [10.83, 9.78, 0.26], [9.85, 1.93, 4.24], [5.73, 4.52, 7.72], [1.01, 0.89, 11.07], [9.08, 10.42, 4.55], [6.27, 10.25, 8.44], [7.55, 7.18, 10.53], [6.71, 1.34, 6.07], [7.72, 1.04, 3.04], [9.1, 9.69, 7.54], [0.2, 10.97, 6.94], [3.14, 10.59, 10.7], [9.21, 4.3, 1.71], [2.93, 10.96, 6.89], [8.78, 9.4, 1.72], [5.66, 10.61, 1.97], [8.91, 7.05, 1.43], [6.84, 5.41, 1.23], [7.92, 5.77, 3.54], [5.83, 0.62, 10.41]], "Si": [[9.92, 11.02, 7.77], [1.75, 4.82, 1.69], [1.77, 2.83, 8.46], [0.21, 10.8, 10.26], [10.14, 6.53, 6.29], [6.15, 0.87, 2.6], [5.24, 1.91, 0.08], [6.3, 10.18, 10.04], [9.2, 0.59, 3.63], [6.6, 5.85, 10.78], [7.83, 2.18, 6.96], [5.25, 9.12, 1.4], [3.25, 9.35, 6.94], [5.61, 7.92, 5.54], [5.5, 2.2, 5.16], [6.33, 3.77, 8.98], [2.6, 0.98, 10.7], [1.57, 0.59, 6.35], [7.93, 8.31, 0.67], [1.84, 6.97, 6.64], [8.33, 5.61, 1.96], [0.87, 5.12, 4.44], [2.61, 9.31, 9.82], [10.33, 9.83, 1.79]]}}, "density": {"method": "The volume that VASP's r²SCAN+rVV10 gave after the learned potential's quench.", "known_error": "It was 4% from the measured density (root mean square) in 45 oxide glasses and dense films.", "g_per_cm3": 2.69}, "thermal_conductivity": {"method": "Calculated by the harmonic theory of Allen and Feldman, in r²SCAN+rVV10 without spin, by our plane-wave PAW DFT code. That relaxed the cell's atoms again at its volume, to 0.003 eV/Å, and found its force constants by perturbation theory, at 500 eV and Γ. They were interpolated to 4×4×4 wavevectors, with the long-ranged forces of the Born charges. A mode's diffusivity sums its couplings to the others by the heat flux, and we gave that sum's delta function a Gaussian's standard deviation of 1.3 meV, which is four spacings of the lower half of the modes. The modes have Bose–Einstein statistics, and the structure is frozen at every temperature. Anharmonicity, the long free paths of sound waves, any electrons' heat and a film's interfaces are left out.", "known_error": "It usually reads low, and it failed its check on films. For about 55 bulk oxide glasses at room temperature, it gave a median 0.8 of the measured value, and 0.65 to 1.1 for eight in ten. About a quarter of those were measured as diffusivities, which we multiplied by our own heat capacities. For 19 oxide and nitride films the median was 0.8 too, but that range was 0.5 to 1.6, and it predicted the changes between one laboratory's films no better than assuming none. In–Zn and In–Ga–Zn oxides read 0.45 to 0.75, and no oxide of Hf or Zr could be checked. Other temperatures are nearly unchecked, and the cold values can be much lower still, as Si₃N₄'s was at 100 K.", "at_300_k_w_per_m_k": 0.77, "along_x_y_and_z_at_300_k_w_per_m_k": [0.733, 0.79, 0.787], "by_temperature_w_per_m_k": {"100 K": 0.422, "150 K": 0.568, "200 K": 0.661, "250 K": 0.724, "300 K": 0.77, "400 K": 0.831, "500 K": 0.869, "600 K": 0.893}}, "dielectric_response": {"method": "Perturbation theory in r²SCAN+rVV10 by our DFT code, on a shifted 2×2×2 mesh, with the ions' part from the harmonic modes at Γ. One soft mode can dominate that part in a cell.", "known_error": "These weren't themselves checked against measurements. In 356 oxide cells both constants were a median 2% above those of a method in VASP, whose static constant erred by about 25% against measured oxides. That one was 1.6 to 1.8 times too high for five of nine films with much La or Zr, and only 0.4 to 0.6 of the four highest measured constants, those of Nb₂O₅, SrTa₂O₆, LaLuO₃ and a bismuth borate.", "electronic_dielectric_constant": 2.55, "static_dielectric_constant": 7.11, "mean_born_charges_e": {"Ca": 2.34, "O": -1.72, "Si": 3.09}}, "run_times": ["r²SCAN+rVV10 relaxation, perturbation theory with a field and Allen–Feldman sums in our DFT code (100 atoms): 421 s on 16 vCPUs (AMD EPYC)."]}